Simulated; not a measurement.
{"title": "Cl* + H* → HCl(g), at neighbouring atoms of two dimers in one row (Si–Cl and Si–H) on otherwise H-covered Si(001)-2×1, with one P atom just under the site", "sort": "recombinative desorption", "process": "epitaxy on Si from the vapour, or its doping, pretreatment or contamination", "equation": "Cl* + H* → HCl(g)", "surface": "H-covered Si(001)-2×1, with one P atom just under the site: rows of dimers, eight to a cell. Each dangling bond bears H, except at the reacting site. The site is neighbouring atoms of two dimers in one row (Si and Si), of which the first bears Cl and the second H. In the equation, * marks a group on the surface.", "series": [{"series": "recombinative desorption, as a guest atom changes (reaction: Cl* + H* → HCl(g); crystal: Si; face: (001)-2×1; cover of the other sites: H; at neighbouring atoms of two dimers in one row (Si–Cl and Si–H))", "what_changes": "a guest atom", "here": "with one P atom just under the site"}, {"series": "recombinative desorption, as the reaction changes (crystal: Si; face: (001)-2×1; cover of the other sites: H; site: neighbouring atoms of two dimers in one row; a guest atom: with one P atom just under the site)", "what_changes": "the reaction", "here": "Cl* + H* → HCl(g), at neighbouring atoms of two dimers in one row (Si–Cl and Si–H)"}, {"series": "recombinative desorption, as the site changes (reaction: Cl* + H* → HCl(g); crystal: Si; face: (001)-2×1; cover of the other sites: H; a guest atom: with one P atom just under the site)", "what_changes": "the site", "here": "at neighbouring atoms of two dimers in one row (Si–Cl and Si–H)"}, {"series": "recombinative desorption, as the cover of the other sites changes (reaction: Cl* + H* → HCl(g); crystal: Si; face: (001)-2×1; a guest atom: with one P atom just under the site; at neighbouring atoms of two dimers in one row (Si–Cl and Si–H))", "what_changes": "the cover of the other sites", "here": "H"}], "method": {"slab": "The slab has 7 atomic layers, and was built at the bulk's r²SCAN+rVV10 lattice constants. Its lowest two layers are held, as is the underside's ending of H. The top's reconstruction and cover were chosen, and weren't tested against others. For this record DFT relaxed all but the 64 held atoms of the slab's 160 (Si₁₁₁PH₄₇Cl), in a periodic cell of 15.37 by 15.37 Å at 90° (2.36 nm²) that is 25 Å high.", "dft": "Plane-wave PAW DFT in our DFT code, with a cutoff of 510 eV (around which the plane waves fade out), the single k-point (0.25, 0.25), Gaussian smearing of 0.02 eV and a dipole correction. Each gas is one molecule in a box, at the same cutoff. Structures were converged on r²SCAN+rVV10's own forces, to 0.03 eV/Å unless a doubt says otherwise, by our optimiser, in which a learned potential only chooses the next point. Each energy is then a single point with a search for lower electronic states, magnetic ones included. The values in HSE06-D3(BJ), rev-vdW-DF2 and RPBE are such single points on r²SCAN+rVV10's structures, and not those methods' own minima or saddles. RPBE has no dispersion term, so can put a state that dispersion binds, as it does a large adsorbed molecule, far too high.", "search": "Paths were searched with the potential PET-MAD (PET-MAD-S 1.6, learned from r²SCAN without spin), with D3(BJ) added. From 1 choice of reacting atoms it relaxed 95 poses with the bonds half made, tried to climb from 1 of them to saddles, and drove the bonds from 10 other starts, and found 10 paths, repeats included. One of the lowest paths was then tried in DFT. Each saddle has a negative curvature in DFT, and was followed down on both sides. A lower path, or another reaction altogether, may exist.", "zero_point_terms": "They are harmonic, from the vibrations of 11 atoms at and around the reacting bonds, with all the others held. Each is for r²SCAN+rVV10's own states, and needn't suit a method whose value is between others.", "warnings": "The optimiser's points go through the program's interface for dynamics, which can warn of a trajectory's energy whenever the search jumps to an unrelated structure. A real change of electronic state at a given structure shows against its single point, and is then listed as a doubt."}, "known_errors": ["This sort of step missed our check against measurements. Against 6 measured barriers to the desorption of H₂ from Si, Ge and diamond, and of HCl and HBr from Ge, with zero-point terms added and the lowest of our mechanisms for each, r²SCAN+rVV10 was off by 0.33 eV on average (15% of their mean size), and too high in 4. On the same structures the error was 0.34 eV (15%) in HSE06-D3(BJ), 0.43 eV (19%) in rev-vdW-DF2, 0.49 eV (21%) in RPBE. Of 8 differences over 0.3 eV between those cases, r²SCAN+rVV10 had the right sign in 8, and was off by 0.63 eV (39%) on average. Most of the references rest on desorption peaks with an assumed prefactor, and are uncertain by about 15%. The largest misses, on diamond, are each for one mechanism. ", "In 94 random steps of this kind, a second search with two to four times the tries found a path more than 0.1 eV lower, or one with no barrier, in 6, where barriers averaged 1.0 eV. Six slower ones hadn't ended, and neither search can find a mechanism that wasn't among its routes.", "On our structures, mostly of non-metals, VASP's single points repeated 133 of r²SCAN+rVV10's barriers to 0.008 eV on average (1% of their mean size), and 159 reaction energies to 0.012 eV (1%). A finer k-mesh moved such values by under 0.01 eV on average (under 1%), and by 0.17 eV at most.", "Energies are electronic ones, extrapolated to no smearing, with no zero-point, thermal or entropy terms and no spin–orbit coupling. They hold for this slab and coverage, and the slab's size wasn't varied for this case."], "reacting_bonds": {"site_and_mechanism": "the two groups join and leave", "bonds_to_form": ["Cl160–H159"], "bonds_to_break": ["Si15–H159"], "bonds_free_to_break_or_stay": ["Si11–Cl160"]}, "outcome": "One saddle was found on the path. The path's largest rise is from the surface before the step to the products apart.", "values": [{"quantity": "barrier", "definition": "The energy of the saddle less that of the surface before the step.", "eV": {"r²SCAN+rVV10": 2.04, "HSE06-D3(BJ)": 2.0, "rev-vdW-DF2": 1.86, "RPBE": 1.69}, "agreement": "The slab's 3 methods with dispersion span 0.18 eV, or 9% of r²SCAN+rVV10's value.", "zero_point_term_to_add_eV": {"r²SCAN+rVV10": -0.09}}, {"quantity": "reverse barrier", "definition": "The energy of the saddle less that of the path's end.", "eV": {"r²SCAN+rVV10": 0.03, "HSE06-D3(BJ)": 0.06, "rev-vdW-DF2": 0.03, "RPBE": -0.05}, "agreement": "The slab's 3 methods with dispersion span 0.03 eV.", "zero_point_term_to_add_eV": {"r²SCAN+rVV10": -0.02}}, {"quantity": "largest rise", "definition": "Each method's own largest rise from one state to a later one, between the reactants and the products, among the states that it calculated. In r²SCAN+rVV10 it's from the surface before the step to the products apart.", "eV": {"r²SCAN+rVV10": 2.18, "HSE06-D3(BJ)": 2.13, "rev-vdW-DF2": 2.0, "RPBE": 1.75}, "agreement": "The slab's 3 methods with dispersion span 0.18 eV, or 8% of r²SCAN+rVV10's value.", "zero_point_term_to_add_eV": {"r²SCAN+rVV10": -0.08}}, {"quantity": "reaction energy", "definition": "The energy of the products apart less that of the surface before the step. It's negative where the step releases energy. The surface after is the lowest of 3 relaxed forms.", "eV": {"r²SCAN+rVV10": 2.18, "HSE06-D3(BJ)": 2.13, "rev-vdW-DF2": 2.0, "RPBE": 1.59}, "agreement": "The slab's 3 methods with dispersion agree on the sign, and span 0.18 eV, or 8% of r²SCAN+rVV10's value. RPBE, without dispersion, has the same sign as r²SCAN+rVV10.", "zero_point_term_to_add_eV": {"r²SCAN+rVV10": -0.08}}, {"quantity": "reaction energy before anything leaves", "definition": "The energy of the path's end less that of the surface before the step.", "eV": {"r²SCAN+rVV10": 2.01, "HSE06-D3(BJ)": 1.95, "rev-vdW-DF2": 1.83, "RPBE": 1.75}, "agreement": "The slab's 3 methods with dispersion agree on the sign, and span 0.18 eV, or 9% of r²SCAN+rVV10's value. RPBE, without dispersion, has the same sign as r²SCAN+rVV10.", "zero_point_term_to_add_eV": {"r²SCAN+rVV10": -0.07}}, {"quantity": "desorption energy of what leaves", "definition": "The energy of the products apart less that of the path's end. It includes the surface's relaxation afterwards, and no barrier to it was searched for.", "eV": {"r²SCAN+rVV10": 0.17, "HSE06-D3(BJ)": 0.18, "rev-vdW-DF2": 0.18, "RPBE": -0.15}, "agreement": "The slab's 3 methods with dispersion agree on the sign, and span 0.01 eV, or 6% of r²SCAN+rVV10's value. RPBE, without dispersion, has the opposite sign to r²SCAN+rVV10.", "zero_point_term_to_add_eV": {"r²SCAN+rVV10": -0.01}}], "rate_constants": {"about": "log₁₀ of rates in s⁻¹ over one saddle at one site, by harmonic transition-state theory. Each takes its method's energies, and r²SCAN+rVV10's quantum vibrations of the atoms that the zero-point terms cover, with those under 50 cm⁻¹ raised to that. The spread is that of the methods with dispersion. It isn't the whole error, since tunnelling, other paths, anharmonic motion and the other atoms' entropy are left out. None is given where a barrier is too low for the theory, or from a molecule that the method binds by under 3kT. They haven't been checked against measurements, and aren't rates of growth or etching.", "tables": [{"of": "From the surface before the step over the saddle. The products lie above this saddle, so the whole step can be far slower.", "rates": [{"celsius": 400, "log10_per_second": {"r²SCAN+rVV10": -1.5, "HSE06-D3(BJ)": -1.2, "rev-vdW-DF2": -0.1, "RPBE": 1.1}, "spread_in_decades": 1.4}, {"celsius": 600, "log10_per_second": {"r²SCAN+rVV10": 1.9, "HSE06-D3(BJ)": 2.2, "rev-vdW-DF2": 3.0, "RPBE": 3.9}, "spread_in_decades": 1.1}, {"celsius": 800, "log10_per_second": {"r²SCAN+rVV10": 4.1, "HSE06-D3(BJ)": 4.3, "rev-vdW-DF2": 5.0, "RPBE": 5.7}, "spread_in_decades": 0.9}, {"celsius": 1000, "log10_per_second": {"r²SCAN+rVV10": 5.6, "HSE06-D3(BJ)": 5.7, "rev-vdW-DF2": 6.3, "RPBE": 6.9}, "spread_in_decades": 0.7}]}, {"of": "Backwards from the path's end over the saddle. The molecule can desorb instead, so this doesn't rank gases by how readily they react.", "rates": [{"celsius": 400, "log10_per_second": {"r²SCAN+rVV10": null, "HSE06-D3(BJ)": 11.9, "rev-vdW-DF2": null, "RPBE": null}}]}]}, "notes": ["HSE06-D3(BJ)'s values are less sure, since the program warned of the surface before the step (gap may close)."], "states": {"about": "All of these are r²SCAN+rVV10's, unless a key names another method. An atom's number is its place in the cell, and a bonded neighbour is any atom within about 1.3 times the sum of the covalent radii, which at a saddle can be a mere contact. Energies count from the surface before the step, with any arriving gas far away. An imaginary wavenumber is from DFT's curvature along a direction that the optimiser's model gave, so its size is a lower limit. Stiff vibrations are the harmonic ones above 1300 cm⁻¹, of the atoms around the reacting bonds alone. Bader's charges are left out where their basins were doubtful, and on a slab with covalent bonds between like atoms, where their signs can mislead. Löwdin's are on another scale, and are too positive by the electrons that their orbitals miss, as their mean shows. Atoms' moments are Hirshfeld's. A slab's gap and edges are those of the whole thin slab at its k-points, surface states and underside included, so they aren't the material's own. Those points omit Γ, so they can overstate even the slab's gap, and serve only to compare states. Where a molecule has no bound empty level, its LUMO is a state of its box. The dipole is the whole cell's, and is positive where its positive end is on top.", "in_order": [{"state": "the surface before the step", "is": "a minimum", "energy_eV": 0.0, "lengths_Å": {"Cl160–H159": 4.11, "Si15–H159": 1.49, "Si11–Cl160": 2.08}, "stiff_vibrations_per_cm": [2156, 2159, 2164], "bonded_neighbours_Å": {"Si11": "Cl160 2.08, P23 2.32, Si27 2.32, Si12 2.39", "Si15": "H159 1.49, Si27 2.35, Si31 2.35, Si16 2.40", "H159": "Si15 1.49", "Cl160": "Si11 2.08"}, "loewdin_charges_e": {"Si11": 0.42, "Si15": 0.15, "H159": -0.04, "Cl160": -0.24, "mean of all atoms": 0.04}, "moments_muB": {"cell": 1.0}, "gap_eV": {"r²SCAN+rVV10": 0.16, "HSE06-D3(BJ)": 0.33}, "band_edges_from_the_vacuum_eV": {"r²SCAN+rVV10": {"highest_filled": -3.7, "lowest_empty": -3.54}, "HSE06-D3(BJ)": {"highest_filled": -3.67, "lowest_empty": -3.34}}, "dipole_e_Å": 0.13}, {"state": "the path's start", "is": "a minimum", "energy_eV": 0.0, "lengths_Å": {"Cl160–H159": 4.1, "Si15–H159": 1.49, "Si11–Cl160": 2.08}}, {"state": "the saddle", "is": "a saddle", "energy_eV": 2.04, "lengths_Å": {"Cl160–H159": 1.43, "Si15–H159": 1.98, "Si11–Cl160": 3.32}, "angles_deg": {"Si15–H159–Cl160": 160, "Si11–Cl160–H159": 82}, "imaginary_wavenumber_per_cm": 30, "stiff_vibrations_per_cm": [2151, 2171], "bonded_neighbours_Å": {"Si11": "P23 2.34, Si27 2.37, Si12 2.41", "Si15": "Si27 2.38, Si31 2.39, Si16 2.43", "H159": "Cl160 1.43", "Cl160": "H159 1.43"}, "loewdin_charges_e": {"Si11": 0.13, "Si15": -0.15, "H159": 0.16, "Cl160": -0.3, "mean of all atoms": 0.04}, "moments_muB": {"cell": 1.0, "Si11": 0.55}, "gap_eV": {"r²SCAN+rVV10": 0.89, "HSE06-D3(BJ)": 1.2}, "dipole_e_Å": -0.31}, {"state": "the path's end", "is": "a minimum", "energy_eV": 2.01, "lengths_Å": {"Cl160–H159": 1.39, "Si15–H159": 2.07, "Si11–Cl160": 3.78}, "stiff_vibrations_per_cm": [1548, 2149, 2167], "bonded_neighbours_Å": {"Si11": "P23 2.33, Si27 2.37, Si12 2.41", "Si15": "Si27 2.39, Si31 2.39, Si16 2.43", "H159": "Cl160 1.39", "Cl160": "H159 1.39"}, "loewdin_charges_e": {"Si11": 0.11, "Si15": -0.17, "H159": 0.18, "Cl160": -0.3, "mean of all atoms": 0.04}, "moments_muB": {"cell": 1.0, "Si11": 0.56}, "gap_eV": {"r²SCAN+rVV10": 0.8, "HSE06-D3(BJ)": 1.11}, "dipole_e_Å": -0.21}, {"state": "the surface after the step", "is": "a minimum", "stiff_vibrations_per_cm": [2144, 2159], "bonded_neighbours_Å": {"Si11": "P23 2.37, Si27 2.41, Si12 2.46", "Si15": "Si31 2.36, Si27 2.36, Si16 2.40"}, "loewdin_charges_e": {"Si11": -0.14, "Si15": 0.02, "mean of all atoms": 0.04}, "moments_muB": {"cell": 1.0, "Si15": 0.59}, "gap_eV": {"r²SCAN+rVV10": 1.03, "HSE06-D3(BJ)": 1.36}, "band_edges_from_the_vacuum_eV": {"r²SCAN+rVV10": {"highest_filled": -4.9, "lowest_empty": -3.87}, "HSE06-D3(BJ)": {"highest_filled": -5.08, "lowest_empty": -3.72}}, "dipole_e_Å": 0.04}, {"state": "the leaving gas", "is": "a molecule of HCl", "lengths_Å": {"Cl160–H159": 1.28}, "stiff_vibrations_per_cm": [2970], "bonded_neighbours_Å": {"H159": "Cl160 1.28", "Cl160": "H159 1.28"}, "loewdin_charges_e": {"H159": 0.28, "Cl160": -0.19, "mean of all atoms": 0.05}, "homo_lumo_gap_eV": {"r²SCAN+rVV10": 7.77, "HSE06-D3(BJ)": 8.29}}]}, "structures": {"about": "Positions in Å of the reacting groups and the atoms that hold them, with the vacuum along +z. The slab is periodic in its plane, so two bonded atoms may be printed a cell apart. The minima and saddles are r²SCAN+rVV10's.", "the path's start": "Si11 8.40 7.69 14.81; Si12 10.79 7.68 14.94; Si15 8.40 11.53 14.97; Si16 10.80 11.53 14.98; P23 7.84 5.77 13.64; Si27 7.78 9.64 13.71; Si31 7.79 13.46 13.77; H159 7.84 11.50 16.36; Cl160 7.47 7.43 16.65", "the saddle": "Si11 8.35 7.70 14.91; Si12 10.76 7.68 14.97; Si15 8.29 11.52 15.21; Si16 10.71 11.53 15.02; P23 7.84 5.80 13.64; Si27 7.79 9.69 13.76; Si31 7.80 13.39 13.81; H159 7.65 10.48 16.77; Cl160 7.33 9.37 17.60", "the path's end": "Si11 8.37 7.69 14.86; Si12 10.78 7.68 14.95; Si15 8.29 11.51 15.22; Si16 10.71 11.53 15.02; P23 7.84 5.79 13.64; Si27 7.79 9.70 13.76; Si31 7.80 13.38 13.81; H159 7.01 10.59 16.56; Cl160 6.08 9.70 17.09"}, "run_times": ["relaxations with the learned potential PET-MAD and D3(BJ) (160 atoms): 30 s on 8 vCPUs (AMD EPYC).", "search for the step's paths with the learned potential PET-MAD and D3(BJ) (160 atoms): 4,676 s on 16 vCPUs (AMD EPYC).", "r²SCAN+rVV10 relaxation in our DFT code, with the learned potential PET-MAD choosing the steps, 6 runs (158 to 160 atoms): 174 to 661 s each on 16 vCPUs (AMD EPYC, Intel Xeon).", "r²SCAN+rVV10 single point in our DFT code, with a search for lower electronic states, 8 runs (158 to 160 atoms): 115 to 389 s each on 16 vCPUs (AMD EPYC, Intel Xeon).", "r²SCAN+rVV10 search for saddles and their ends in our DFT code, with the learned potential PET-MAD choosing the steps (160 atoms): 6,969 s on 16 vCPUs (AMD EPYC).", "r²SCAN+rVV10 relaxation of a molecule in our DFT code, with the learned potential PET-MAD choosing the steps (2 atoms): 15 s on 8 vCPUs (AMD EPYC).", "r²SCAN+rVV10 single point of a molecule in our DFT code, with a search for lower electronic states (2 atoms): 16 s on 8 vCPUs (AMD EPYC).", "rev-vdW-DF2 single point of a molecule in our DFT code, with a search for lower electronic states (2 atoms): 15 s on 8 vCPUs (AMD EPYC).", "RPBE single point of a molecule in our DFT code, with a search for lower electronic states (2 atoms): 7 s on 8 vCPUs (Intel Xeon).", "HSE06-D3(BJ) single point of a molecule in our DFT code, with a search for lower electronic states (2 atoms): 18 s on 8 vCPUs (AMD EPYC).", "rev-vdW-DF2 single point in our DFT code, with a search for lower electronic states (160 atoms): 152 s on 16 vCPUs (AMD EPYC).", "RPBE single point in our DFT code, with a search for lower electronic states (160 atoms): 131 s on 16 vCPUs (AMD EPYC).", "HSE06-D3(BJ) single point in our DFT code, with a search for lower electronic states (160 atoms): 20 s on one H200.", "rev-vdW-DF2 single points on 3 structures in our DFT code, with a search for lower electronic states (160 atoms): 411 s on 16 vCPUs (AMD EPYC).", "RPBE single points on 3 structures in our DFT code, with a search for lower electronic states (160 atoms): 337 s on 16 vCPUs (AMD EPYC).", "HSE06-D3(BJ) single points on 3 structures in our DFT code, with a search for lower electronic states (160 atoms): 58 s on one H200.", "r²SCAN+rVV10 force constants by finite differences in our DFT code, 4 runs (158 to 160 atoms): 1,455 to 2,063 s each on 16 vCPUs (AMD EPYC).", "r²SCAN+rVV10 force constants by finite differences in our DFT code (2 atoms): 34 s on 8 vCPUs (AMD EPYC)."]}